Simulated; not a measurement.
{"formula": "AgPdF6", "space_group": "P-1", "property": "lattice thermal conductivity", "of": {"temperature_K": 600}, "method": {"name": "the phonons' Boltzmann equation with three-phonon, four-phonon and isotope scattering but none by spins, and wave-like tunnelling between branches, on forces from r²SCAN", "program": "The DFT code, phono3py 4.13 and FourPhonon 1.3, with our own scripts for the force constants", "known_error": "In our tests near 300 K, some in PBEsol, crystals that were too anharmonic for this method or had imaginary modes came out at 0.3 to 4 times the measured value."}, "notes": ["The forces are those of the antiferromagnetic state that was calculated, at 0 K. Heat that the spins carry is left out, and so is their scattering of phonons. That scattering would lower the lattice's part, above all where the spins are disordered. In our test at 300 K, MnF₂, MnO and MnTe, and NiO and Fe₂O₃ with a U, came out at 0.7 to 1.4 times their measured conductivities, but Cr₂O₃ at 3.4 times.", "An element's sites are numbered in the order in which the structure lists them.", "Wavevectors q are in the reciprocal axes of the conventional cell.", "The remaining notes are on the crystal's structure and ground state.", "A measured crystal that otherwise matches it is reported with a distortion to a lower symmetry, which the calculated one lacks.", "r²SCAN can choose the wrong magnetic order, or give one to a crystal that really has none."], "caution": "Some of these results are doubtful; see the notes after them.", "values": {"conductivity_W_per_m_K": null}, "structure": {"cell": {"a": 4.959, "b": 4.984, "c": 5.42, "alpha": 90.7, "beta": 113, "gamma": 117.7}, "sites": [["Ag", "1a", 0, 0, 0], ["Pd", "1g", 0, 0.5, 0.5], ["F", "2i", 0.157, 0.2617, 0.7302], ["F", "2i", 0.1753, 0.4327, 0.2604], ["F", "2i", 0.4261, 0.8679, 0.7263]], "relaxed_in": "r²SCAN", "starting_structure": "a calculated one from the Alexandria database"}, "ground_state": {"method": "r²SCAN", "program": "dft", "energy_above_hull_meV_per_atom": 5, "magnetic_order": "antiferromagnetic", "kind_of_order_is_decided_in_this_method": false}, "notes_on_the_results": {"notes": ["The conductivity isn't settled, since at 600 K the calculated widths of its phonons are on average 8.9% of their frequencies, and we trust this perturbation theory only up to 8%. The fitted force constants give no imaginary phonon.", "The solution itself came to 1.55 W/(m K), as a mean over directions. That and the figures below may be far off, and count as no values. In our tests, crystals that were too anharmonic mostly came out at 0.4 to 0.9 times their measured conductivities, but CuI at 4 times. The force constants were fitted to the forces in 86 randomly displaced supercells, with Born charges found by perturbation theory with PBEsol+U, on the crystal as relaxed in that, with a U of 5 eV on Ag.", "By direction, the solution came to 1.11 W/(m K) along a, 1.71 along b and 1.91 along c, and its principal values are 1.00, 1.68 and 1.98. The lowest lies 14° from the normal to b and c.", "The heat capacity is 2.97 MJ/(m³ K). In displacements as large as classical thermal motion's, the cubic forces are 27% of the harmonic ones. The strongest bonds set that figure, which says little of a loosely held atom. Over all the modes, most of which carry little heat, the phonons' widths are on average 8.9% of their frequencies. Four-phonon collisions make 22% of the scattering of those that carry the heat.", "Half of the heat is carried by phonons below 48 cm⁻¹, and nine tenths below 185, in a spectrum that reaches 622 and whose widest gap runs from 376 to 502. Half is carried by free paths of over 4.6 nm, in modes that hold 2.0% of the heat capacity. Half is carried by phonons that are faster than 2.2 km/s, and half by those that live longer than 1.9 ps. These medians follow whichever modes still carry the heat, so more scattering can raise them.", "By frequency, in steps of 50 cm⁻¹ from zero, the shares of the heat are 52, 30, 6, 3, 1, 3 and 3%, with 3% above 350. By branch, counted from the lowest at each wavevector, the first 6 carry 30, 28, 21, 3, 2 and 1%, and the other 18 together 15%.", "These are the 8 modes with the largest shares of the heat on this mesh of 1,331 wavevectors, each with its number of equivalent wavevectors, its frequency, speed and lifetime, and their joint share: branch 3 at q = (0, 0, 1/11), ×2, 23 cm⁻¹, 3.7 km/s, 13 ps, 1.6%; branch 3 at q = (1/11, 0, −1/11), ×2, 23 cm⁻¹, 3.7 km/s, 9.3 ps, 1.2%; branch 3 at q = (0, 1/11, 0), ×2, 23 cm⁻¹, 3.6 km/s, 9.6 ps, 1.2%; branch 1 at q = (1/11, 0, 0), ×2, 9 cm⁻¹, 2.3 km/s, 26 ps, 1.2%; branch 2 at q = (0, 1/11, −1/11), ×2, 15 cm⁻¹, 1.9 km/s, 32 ps, 1.1%; branch 1 at q = (0, 1/11, 0), ×2, 11 cm⁻¹, 3.3 km/s, 10.0 ps, 1.1%; branch 2 at q = (1/11, 0, 0), ×2, 11 cm⁻¹, 2.1 km/s, 24 ps, 1.0%; branch 3 at q = (1/11, −1/11, 0), ×2, 23 cm⁻¹, 3.1 km/s, 9.3 ps, 0.9%. The modes nearest Γ also stand for the longer waves that the mesh misses, so their shares, and those of the lowest frequencies, depend on the mesh. The four-phonon rates are sampled at random, so the lifetime and share of a mode that is scattered mostly that way can be far off.", "It would be 25% higher without four-phonon scattering, the same with one isotope of each element, and 2% lower by relaxation times, which treat every collision as resisting the flow. Tunnelling between modes gives 26% of it, or 0.41 W/(m K), which is left out of the shares of the heat above. Our own correction for the longest sound waves, which phono3py's mesh samples poorly, gives 7% of the conductivity. In grains of 100 nm, whose walls scatter every phonon, it is 1.45 W/(m K), or 94% as much. That includes 0.41 W/(m K) of tunnelling, which was calculated again with the walls' scattering added to the modes' widths. Of the heat in those grains, tunnelling aside, half is carried below 52 cm⁻¹ and nine tenths below 221, and the lowest three branches carry 76%. With tunnelling, the conductivity within such a grain is 1.04 W/(m K) along a, 1.60 along b and 1.78 along c. Tunnelling isn't calculated again for the mean values without four-phonon scattering and with one isotope of each element, but is held at 0.41 W/(m K).", "By the fitted force constants, the lowest optical mode at Γ is 101 cm⁻¹, with 100% of its kinetic energy on F (53% on F1 and 35% on F3); and the lowest mode of the waves that double the cell, at q = (1/2, 0, 0), is 36 cm⁻¹, moving the atoms mostly along b, with 37% of its kinetic energy on Ag, 32% on Pd and 31% on F (11% on F1 and 11% on F2). Under 40 cm⁻¹ the fit can be off by tens of cm⁻¹, and can hide a weak instability. A mode can be low because its atoms are heavy, so these shares needn't show which atom is held most loosely.", "At 600 K its phonons are strongly damped. Heat then also shifts their frequencies, which is left out, and can change the value by a third or more.", "A separate calculation of its harmonic spectrum, by frozen waves, found no imaginary mode at its own wavevectors.", "The remaining notes are on the crystal's structure and ground state.", "The crystal's relaxation began in space group R-3 with 8 atoms in the primitive cell, and didn't keep that symmetry.", "The crystal lies 5 meV per atom above another structure of this formula, one from the Materials Project in space group P-1 too but with its atoms arranged differently.", "The magnetic order is undecided, since the lowest states are too close to rank with confidence.", "Without a U, the gap in r²SCAN of a compound with moments on an open d shell can be several times too narrow."]}, "run_times": {"this_property": ["Drawing of randomly displaced supercells: 2 s on 4 vCPUs (Intel Xeon).", "r²SCAN single point, 90 runs (spin-polarised): from 36 s (48 atoms, 25 k-points) to 3.8 min (80 atoms, 48 k-points) on 16 vCPUs, summing to 2.0 h.", "PBEsol+U single point, 4 runs (16 atoms, spin-polarised): from 5 s to 19 s (both of those: 24 k-points, light settings) on 4 vCPUs, summing to 50 s.", "PBEsol+U single point, 2 runs (16 atoms, 192 k-points, spin-polarised): 12 to 18 s each on 16 vCPUs (AMD EPYC).", "PBEsol+U search for the lowest filling of the orbitals, 2 runs (16 atoms, 12 k-points, spin-polarised, light settings): 6 to 7 s each on 4 vCPUs (Intel Xeon).", "PBEsol+U relaxation (16 atoms, 90 k-points, spin-polarised, 7 steps): 17 s on 16 vCPUs (AMD EPYC).", "PBEsol+U single point with band energies, 2 runs (16 atoms, 192 k-points, spin-polarised): 16 s (bands at 22 k-points) and 40 s (bands at 305 k-points) on 16 vCPUs (AMD EPYC).", "PBEsol+U DFPT permittivity and Born charges with their ground state (16 atoms, 192 k-points, further k-points of its own for the field's response, spin-polarised): 65 s on 16 vCPUs (AMD EPYC).", "phono3py and FourPhonon, phonon Boltzmann transport with three-phonon scattering and randomly sampled four-phonon processes, after a fit of force constants to given forces (8 atoms, 1,331 three-phonon q-points): 8.2 min on 16 vCPUs (Intel Xeon).", "Together these used 35 vCPU-hours."]}}